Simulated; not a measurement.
{"formula": "Ag2HgSnS4", "space_group": "I-42m", "property": "point defect", "of": {"defect": "S vacancy"}, "method": {"name": "DD-RSH-CAM supercell at one k-point, with the atoms held where r²SCAN+rVV10 left them after a search in PBEsol, and corrected for its size", "program": "VASP 6.6.1, with our DFT code for the band gap and the permittivities, and pydefect 0.10.1 for the correction", "known_error": "Seven anion vacancies' levels were 0.2 eV from measured ones on average."}, "notes": ["Those differ slightly, which adds to the error of any difference between the runs, and can by itself fail a check.", "Only the nearest neighbours are listed, so longer bonds may be left out.", "The remaining notes are on the crystal's structure and ground state.", "r²SCAN+rVV10 puts Cu's and Ag's filled d levels too high, so such a compound's gap is typically 0.6 to 1.1 eV too narrow, and can close."], "caution": "Some of these results are doubtful; see the notes after them.", "values": {"host_band_gap_eV": 1.21, "stable_charges": [2, 0], "further_charges_may_be_stable": true, "transition_levels": [{"charges": "+2/0", "above_valence_band_eV": 0.54, "below_conduction_band_eV": 0.67}]}, "structure": {"cell": {"a": 5.719, "c": 11.889}, "sites": [["Ag", "4d", 0, 0.5, 0.25], ["Hg", "2a", 0, 0, 0], ["Sn", "2b", 0, 0, 0.5], ["S", "8i", 0.2385, 0.2385, 0.3772]], "relaxed_in": "r²SCAN+rVV10", "starting_structure": "a calculated one from the Alexandria database"}, "ground_state": {"method": "r²SCAN+rVV10", "program": "our DFT code", "energy_above_hull_meV_per_atom": 21, "magnetic_order": "none"}, "notes_on_the_results": {"notes": ["Charges from +2 to 0 were calculated, in a supercell of 48 atoms whose images lie 10.8 Å apart. There, at one mean-value k-point, away from Γ, VASP relaxed seven defect structures with PBEsol, and then, with r²SCAN+rVV10, the best at each charge that the defect held. A relaxation stops, often at its first step in the second functional, once it is predicted to gain under 4 meV more in the first or 8 meV in the second, and that gain is counted. One that runs out of steps may have up to 50 meV left. The size correction (after Kumagai and Oba) uses a static permittivity taken as 10.6 to 15.5 by axis. In our DFT code's perturbation theory with r²SCAN a polar vibration is too near zero in frequency to fix the permittivity, and that vibration is taken as real and very soft. That functional gives this crystal a direct gap of only 0.31 eV, so the permittivity is a rough one, from a coarse k-mesh that avoids the points of high symmetry.", "VASP then ran DD-RSH-CAM on three of the defect's structures and on the perfect cell, with the atoms held. Those are the states that were stable in r²SCAN or might become so, and the hybrid hasn't tested any other charge. The valence-band top is the perfect cell's highest level, moved by r²SCAN's step from its k-point to the true top, and the gap of 1.2 eV is DD-RSH-CAM's by our DFT code. These values leave out spin–orbit coupling, which narrows the ground state's gap by 0.03 eV. DD-RSH-CAM's share of exact exchange falls from 100% at short range to 11% at long range, which is the inverse of the crystal's electronic permittivity, and is half way between at 0.4 Å.", "As the Fermi level rises through the gap, the defect's charge goes from +2 to 0. (+2/0) lies 0.54 eV above the valence-band top and 0.67 eV below the conduction-band bottom. It takes more than one electron at once (negative U), and there the charge +1 lies 0.49 eV higher. No negative state was found to be stable in the gap.", "Counting from the valence-band top, the study from r²SCAN+rVV10's energies, in HSE06's gap of 1.0 eV, has (+2/0) at 0.29 eV. That puts (+2/0) 0.67 eV below HSE06's conduction-band bottom.", "At a charge of +2, one Sn atom nearby moves 1.0 Å away from the site, and then has 3 S at 2.37 Å. At a charge of 0, its nearest Sn (at first 2.42 Å away) moves about 0.6 Å inwards, its 2 nearest Ag (at first 2.53 Å away) move about 0.6 Å outwards, and its nearest Hg (at first 2.57 Å away) moves about 0.7 Å outwards.", "No run was made at a negative charge, since the search stops where PBEsol shows no level of the defect's own for more electrons, so such a state isn't ruled out.", "Another form of this crystal is 3 meV per atom lower, so this one may be unstable to a distortion that this supercell can't hold."]}, "run_times": {"this_property": ["Our DFT code, r²SCAN DFPT permittivity and Born charges with their ground state (8 atoms, 200 k-points, further k-points of its own for the field's response): 71 s on 16 vCPUs (AMD EPYC).", "Our DFT code, RPA@r²SCAN dielectric matrix at one q-point with its ground state (8 atoms, 4 k-points, 811 empty bands, 150 eV screening cutoff): 16 s on 16 vCPUs (AMD EPYC).", "Our DFT code, DD-RSH-CAM single point (8 atoms, 75 k-points): 48 s on 16 vCPUs (AMD EPYC).", "Our DFT code, DD-RSH-CAM's screened stand-in single point with band energies (8 atoms, 75 k-points, bands at 2 k-points): 54 s on 16 vCPUs (AMD EPYC).", "Our DFT code, r²SCAN single point, 2 runs (8 atoms): 8 s (75 k-points) and 12 s (200 k-points) on 4 vCPUs (AMD EPYC).", "Our DFT code, r²SCAN single point with band energies, 3 runs (8 atoms): from 8 s (5×5×5 k-mesh, bands at 4 k-points) to 20 s (147 k-points, bands at 70 k-points) on 4 vCPUs (AMD EPYC), summing to 38 s.", "Our DFT code, HSE06 single point with band energies (8 atoms, 75 k-points, bands at 2 k-points): 48 s on 16 vCPUs (AMD EPYC).", "Our DFT code, HSE06 single point (8 atoms, 75 k-points): 25 s on 16 vCPUs (AMD EPYC).", "Our DFT code, r²SCAN DFPT permittivity and Born charges with their ground state (8 atoms, 75 k-points): 7.8 min on 4 vCPUs (AMD EPYC).", "Our DFT code, r²SCAN DFPT Γ-point phonons with their ground state (8 atoms, 75 k-points): 7.5 min on 16 vCPUs (AMD EPYC).", "pydefect, finite-size charge corrections, 9 runs: 2 to 4 s each on 4 vCPUs (AMD EPYC), summing to 31 s.", "Its runs, timed or not, include those on the perfect crystal, and the semilocal search for the defect's structures."]}}